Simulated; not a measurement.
{"formula": "TiSnO4", "space_group": "Cm", "property": "point defect", "of": {"defect": "Al on Sn's site", "site": ["Sn", "2a", 0.6761, 0, 0.1499]}, "method": {"name": "r²SCAN supercell at one k-point, searched from several starting structures in PBEsol, relaxed in VASP, given its energies by single points in our DFT code, corrected for its size, and set against HSE06's band edges", "program": "VASP 6.6.1 for the supercells' structures, with our DFT code for their energies, our DFT code for the band edges and the permittivity, and pydefect 0.10.1 for the correction", "known_error": "Twenty-four acceptors' levels were 0.26 eV from measured ones on average, and mostly too deep, and localised holes were up to 0.8 eV too deep; formation energies were 0.5 eV off for Schottky and Frenkel pairs, nearly all in halides, and a like calculation of neutral oxygen vacancies was 0.8 eV off. All those tests but the oxygen vacancies' had VASP's energies for the supercells, and not our DFT code's. The cells weren't relaxed again in our DFT code, which would usually change the energies only slightly. A capture's relaxation and emission peak are more sensitive to that."}, "notes": ["Charges from +1 to −1 were calculated, in a supercell of 90 atoms whose images lie 9.9 Å apart. There, at one mean-value k-point, away from Γ, VASP relaxed twelve defect structures with PBEsol, and then, with r²SCAN, the best at each charge that the defect held. A relaxation stops, often at its first step in the second functional, once it is predicted to gain under 4 meV more in the first or 8 meV in the second, and that gain is counted. One that runs out of steps may have up to 50 meV left. The size correction (after Kumagai and Oba) uses a static permittivity of 19 to 59 by axis. Of three sites it is on the one that is lowest at a charge of −1, by 0.02 and 0.06 eV in PBEsol. Its other charges were started only there, and on another site its levels may differ.", "The remaining notes are on the crystal's structure and ground state.", "The gap in r²SCAN is typically 20 to 30% too narrow, by our tests."], "caution": "Some of these results are doubtful; see the notes after them.", "values": {"host_band_gap_eV": 3.67, "stable_charges": null, "transition_levels": [{"charges": "+1/0", "above_valence_band_eV": null, "below_conduction_band_eV": null}, {"charges": "0/-1", "above_valence_band_eV": null, "below_conduction_band_eV": null}], "formation_energy_with_fermi_level_at_valence_band_top_eV": {"+1": null, "0": 1.84, "-1": 2.44}, "formation_energy_with_fermi_level_in_mid_gap_eV": 0.6, "growth_for_these_energies": {"favours_the_defect": "most", "chemical_potentials_from_elements_at_0_K_eV": {"Al": -6.62, "Sn": -3.41}, "in_equilibrium_with": ["the phases into which the crystal would decompose, in its place", "O₂ gas at 1000 K and 1 bar", "solid SnO₂ from the Materials Project", "solid Al₂O₃ from the Materials Project"]}, "unpaired_electrons": {"+1": null, "0": 1, "-1": 0}, "capture_of_a_carrier": {"charge_before": 0, "captures": "electron", "zero_phonon_line_eV": 3.07, "relaxation_energy_eV": 1.2, "mean_phonon_energy_meV": 56, "huang_rhys_factor": 21.5, "classical_barrier_to_nonradiative_capture_eV": 0.73, "emission_peak_if_radiative_eV": 1.87, "emission_width_at_300_K_eV": 0.68}}, "structure": {"cell": {"a": 9.078, "b": 6.603, "c": 7.346, "beta": 112.33}, "sites": [["Ti", "2a", 0, 0, 0], ["Ti", "2a", 0.02, 0, 0.5073], ["Ti", "2a", 0.3414, 0, 0.8175], ["Sn", "2a", 0.343, 0, 0.317], ["Sn", "2a", 0.6761, 0, 0.1499], ["Sn", "2a", 0.6811, 0, 0.6532], ["O", "2a", 0.1153, 0, 0.7772], ["O", "2a", 0.2446, 0, 0.5303], ["O", "2a", 0.4383, 0, 0.1052], ["O", "2a", 0.5667, 0, 0.8463], ["O", "2a", 0.7909, 0, 0.4534], ["O", "2a", 0.9136, 0, 0.1893], ["O", "4b", 0.0144, 0.297, 0.4802], ["O", "4b", 0.1692, 0.1922, 0.1442], ["O", "4b", 0.351, 0.3019, 0.829]], "relaxed_in": "r²SCAN", "starting_structure": "a calculated one from the Materials Project"}, "ground_state": {"method": "r²SCAN", "program": "our DFT code", "energy_above_hull_meV_per_atom": 34, "magnetic_order": "none"}, "notes_on_the_results": {"notes": ["Aligned by the mean electrostatic potential, HSE06's valence-band top lies 0.76 eV below r²SCAN's, and its conduction-band bottom 0.50 eV above r²SCAN's, whose gap is 2.41 eV with the supercell's settings. These values leave out spin–orbit coupling, which hardly changes the ground state's gap. Unless it is said below, a deep level stays put while those edges move, so its depth changes by that edge's shift.", "The formation energies and levels are from single points in our DFT code with r²SCAN, at the same k-point, on the structures that VASP relaxed: the perfect cell's and the defect's at charges of +1 and −1, and also as the trapped hole distorts it. The elements' energies are our DFT code's too, as the chemical potentials are. The structures, the spins, the orbitals that decide which states count and the relaxation that follows a capture are VASP's. So are r²SCAN's own gap and band edges above, and the energy by which the perfect crystal traps a carrier, which therefore compares only roughly with the energies here.", "The level (+1/0) isn't settled, since if the localised hole comes out too deep, it comes out too near the valence band. At the level (0/−1) the hole is localised on a single O (one with 1 Al, 1 Sn and 1 Ti neighbours). Its energy is taken from the orbital that it empties, in the distorted cell with that orbital filled, since r²SCAN would spread it out, and moves with the valence-band top from r²SCAN to HSE06.", "At a charge of −1, it has 6 O at 1.92 to 1.95 Å, where Sn had 6 O at 2.03 to 2.07 Å. At a charge of +1, it has 6 O at 1.85 to 2.24 Å, where Sn had 6 O at 2.03 to 2.07 Å, and one O atom has moved 1.0 Å towards the defect's site, and two O have formed a bond of 1.50 Å. At a charge of 0 the defect has the localised hole. 76% of its orbital is on one O. The O's bond to Ti, of 1.91 Å, lengthens by 0.31 Å, its bond to Al, of 1.93 Å, lengthens by 0.01 Å, and its bond to Sn, of 2.06 Å, lengthens by 0.07 Å.", "These energies put the crystal 34 meV per atom above its competing phases of other formulas, so it is taken as level with them, which narrows the chemical potentials' range or fixes them.", "At a charge of 0 the defect can capture an electron from the conduction-band bottom, which frees 3.07 eV. The atoms then move, by 2.4 amu^½ Å in mass-weighted distance, and give 1.20 eV to phonons, so the emission peaks at 1.87 eV. Of that relaxation, 0.32 eV is the correction for the cell's size, mostly for the ions' polarisation beyond it. The motion and its forces are only those within the cell. By the forces that set off that motion, the phonons' mean energy is 56 meV, and so the Huang–Rhys factor is 21. That makes the band 0.61 eV wide at half its height in the cold, and 0.68 eV at 300 K. The two states' parabolas cross 0.73 eV up, which is the classical barrier to capture without light. Any error in HSE06's gap passes into these energies. Stiff modes rule the phonons' mean energy, so the Huang–Rhys factor is a lower bound. The electron is taken from its band's edge, though by this method it first traps itself in this crystal, by 0.29 eV, which would lower the zero-phonon line by as much. In our tests in GaN, this method's emission peaks were 0.15 to 0.9 eV too low.", "By this method a hole also traps itself in the perfect crystal, by 0.37 eV, so no more than the rest of its depth binds it to the defect.", "O₂ is taken as no richer than at 1000 K and 1 bar, and all else is at 0 K. With the Fermi level less than 1.23 eV below the conduction-band bottom its energy is below zero, so it would form until it had pushed the Fermi level back.", "The charge 0 is stable by only 0.17 eV, which is within this method's error, so it may not be stable at all. This Al has no valence electron left to give once the defect's charge is −1, so at +1 the further holes are on the host's atoms. Only the nearest neighbours are listed, so longer bonds may be left out. In such a compound of Ti, HSE06's gap may be too wide as well as too narrow, and the levels' depths err with it. The edges' error also passes into the formation energies of charged states, and of those with a shallow or localised carrier.", "With two or more holes, this defect may have a lower structure than the search found, since two O atoms can then bond, and not every pair was tried. So the values that this is likeliest to change aren't given, and the others are for the structures that were found.", "The remaining notes are on the crystal's structure and ground state.", "Another structure of this formula, one from the Materials Project in space group Cmmm, lies 9 meV per atom below the crystal."]}, "run_times": {"this_property": ["Our DFT code, r²SCAN single point (18 atoms, 48 k-points): 13 s on 4 vCPUs (AMD EPYC).", "Our DFT code, HSE06 single point (18 atoms, 48 k-points): 56 s on 16 vCPUs (AMD EPYC).", "Our DFT code, r²SCAN single point with band energies (18 atoms, 100 k-points, bands at 4 k-points): 22 s on 4 vCPUs (AMD EPYC).", "Our DFT code, r²SCAN DFPT Γ-point phonons, permittivity and Born charges with their ground state (18 atoms, 75 k-points, further k-points of its own for the field's response): 65 s on 16 vCPUs (AMD EPYC).", "pydefect, finite-size charge corrections, 19 runs: 2 to 5 s each on 4 vCPUs, summing to 55 s.", "Our DFT code, r²SCAN single point, 4 runs (90 atoms, 1 k-point): from 46 s (charged cell) to 81 s on 4 vCPUs (Intel Xeon), summing to 4.3 min.", "Our DFT code, r²SCAN single point with band energies (18 atoms, 100 k-points, bands at 15 k-points): 51 s on 4 vCPUs (Intel Xeon).", "Its runs, timed or not, include those on the perfect crystal, and any on an element, but not those behind its hull of competing phases."]}}